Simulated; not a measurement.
{"formula": "Ba2SbAs2", "space_group": "P4/mbm", "property": "electric field gradients and quadrupole couplings", "method": {"name": "r²SCAN+rVV10", "program": "dft", "known_error": "In our tests on 74 crystals, 83 quadrupole couplings of various elements lay typically 10% from the measured ones, and within 25% four times in five, though small ones can be far off."}, "notes": ["The gradients are for atoms at rest. Vzz is the tensor's principal value of largest size. A coupling is the size of eQVzz/h, for the isotope's tabulated quadrupole moment Q (Stone, IAEA, INDC(NDS)-0833, 2021).", "Spin–orbit coupling is left out, which can move the gradients at and beside Sb. In our tests it moved some heavy elements' by next to nothing, and Bi's in Bi₂Se₃ by over half."], "caution": "Some of these results are doubtful; see the notes after them.", "values": {"sites": {"Ba": {"Vzz_1e21_V_per_m2": 5.34, "asymmetry": 0.58, "isotope": "137Ba", "quadrupole_coupling_size_MHz": 30.5, "highest_NQR_line_MHz": 16.1}, "Sb": {"Vzz_1e21_V_per_m2": -47.4, "asymmetry": 0.0, "isotope": "121Sb", "quadrupole_coupling_size_MHz": 623, "highest_NQR_line_MHz": 187}, "As": {"Vzz_1e21_V_per_m2": -28.2, "asymmetry": 0.29, "Vzz_axis": "along c", "isotope": "75As", "quadrupole_coupling_size_MHz": 212, "highest_NQR_line_MHz": 108}}}, "structure": {"cell": {"a": 8.007, "c": 4.793}, "sites": [["Ba", "4g", 0.1837, 0.6837, 0], ["Sb", "2b", 0, 0, 0.5], ["As", "4h", 0.3897, 0.8897, 0.5]], "relaxed_in": "r²SCAN+rVV10", "starting_structure": "a calculated one from the Alexandria database"}, "ground_state": {"method": "r²SCAN+rVV10", "program": "dft", "energy_above_hull_meV_per_atom": 87, "magnetic_order": "none"}, "notes_on_the_results": {"notes": ["By Löwdin's projections, As's p orbital along the axis of Vzz holds 1.45 electrons, and the two across it 1.06 each on average. These counts move charge from anions to cations, so they compare only between sites with like neighbours, and to about 0.03 electron. In our tests such counts followed large changes of a gradient, but not always those of about 10%.", "At Ba and Sb, a coarser mesh of k-points may change the gradient by up to a quarter, or by 0.04 × 10²¹ V/m² where it is small."]}, "run_times": {"this_property": ["r²SCAN+rVV10 single point with electric field gradients, 2 runs (10 atoms): 11 s (576 k-points) and 21 s (1,200 k-points) on 16 vCPUs (AMD EPYC).", "r²SCAN+rVV10 single point (10 atoms, 300 k-points): 26 s on 4 vCPUs (AMD EPYC).", "Together these used 10 vCPU-minutes."]}}